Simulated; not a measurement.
{"formula": "CoCrS3", "space_group": "P2_1/m", "property": "lattice thermal conductivity", "of": {"temperature_K": 300}, "method": {"name": "the phonons' Boltzmann equation with three-phonon, four-phonon and isotope scattering but none by spins, and wave-like tunnelling between branches, on forces from r²SCAN", "program": "The DFT code, phono3py 4.13 and FourPhonon 1.3, with our own scripts for the force constants", "known_error": "In our test of r²SCAN near 300 K on 44 crystals that are bonded in three dimensions, it lay typically 13% above single crystals' measured values and 50% above polycrystals', and one in ten was off by a factor of 2. None of those was a metal or a magnet, or held hydrogen."}, "notes": ["The conductivity is a mean over directions, for the perfect lattice as it is at 0 K, whether or not that survives to this temperature.", "The force constants were fitted to the forces in 142 randomly displaced supercells, without the long-range forces of Born charges, for which the crystal's gap in r²SCAN is too narrow.", "The forces are those of the ferromagnetic state that was calculated, at 0 K. Heat that the spins carry is left out, and so is their scattering of phonons. That scattering would lower the lattice's part, above all where the spins are disordered. In our test at 300 K, MnF₂, MnO and MnTe, and NiO and Fe₂O₃ with a U, came out at 0.7 to 1.4 times their measured conductivities, but Cr₂O₃ at 3.4 times.", "The strongest bonds set the cubic forces' share, which says little of a loosely held atom.", "The carriers' medians are weighted by the heat that each mode carries, and that of the free path needn't be the product of the other two. These medians follow whichever modes still carry the heat, so more scattering can raise them.", "The carriers' speed along a direction is only its part that way, and the figures that name no direction are of the mean.", "Branches are counted from the lowest at each wavevector.", "The phonons' mesh has 945 wavevectors, and a listed mode's share of the heat is that of all its equivalent wavevectors together. The modes nearest Γ also stand for the longer waves that the mesh misses, so their shares, and those of the lowest frequencies, depend on the mesh.", "Tunnelling between branches is in the conductivity, and is left out of the shares of the heat and of the medians.", "The grains' walls are taken to scatter every phonon. The values by axis within one grain include tunnelling.", "The crystal is taken as perfectly ordered, and any mixing of its elements on one kind of site, as in a solid solution, would usually lower the conductivity, and greatly if their masses differ widely.", "An element's sites are numbered in the order in which the structure lists them.", "The heat capacity and the diffusivity too are the vibrations' alone.", "Wavevectors q are in the reciprocal axes of the conventional cell.", "The remaining notes are on the crystal's structure and ground state.", "r²SCAN can choose the wrong magnetic order, or give one to a crystal that really has none."], "caution": "The crystal's structure or ground state is in some doubt; see the notes after the results.", "structure": {"cell": {"a": 5.876, "b": 3.365, "c": 8.476, "beta": 103.63}, "sites": [["Co", "2e", 0.2352, 0.25, 0.4884], ["Cr", "2e", 0.3565, 0.25, 0.8368], ["S", "2e", 0.5393, 0.25, 0.3567], ["S", "2e", 0.7367, 0.25, 0.0016], ["S", "2e", 0.9747, 0.25, 0.6422]], "relaxed_in": "r²SCAN", "starting_structure": "a calculated one from the Alexandria database"}, "values": {"conductivity_W_per_m_K": 12, "conductivity_by_axis_W_per_m_K": {"a": 9.5, "b": 19, "c": 6.7}, "principal_conductivities_W_per_m_K": [6.5, 10, 19], "isotopically_pure_conductivity_W_per_m_K": 12, "conductivity_in_100_nm_grains_W_per_m_K": 7.2, "conductivity_by_axis_within_one_100_nm_grain_W_per_m_K": {"a": 5.1, "b": 13, "c": 3.5}, "frequency_below_which_heat_is_carried_in_100_nm_grains_cm-1": {"50%": 104, "90%": 203}, "percent_of_heat_by_the_lowest_three_branches_in_100_nm_grains": 62, "lattice_thermal_diffusivity_mm2_per_s": 5.4, "isochoric_heat_capacity_MJ_per_m3_K": 2.21, "heat_carriers": {"median_free_path_nm": 50, "median_speed_km_per_s": 3.1, "median_lifetime_ps": 14, "percent_of_heat_capacity_that_carries_half_the_heat": 1.5}, "heat_carriers_along_the_best_direction": {"median_speed_km_per_s": 2.5, "median_lifetime_ps": 9.7, "percent_of_heat_capacity_that_carries_half_the_heat": 2.1}, "heat_carriers_along_the_worst_direction": {"median_speed_km_per_s": 2.1, "median_lifetime_ps": 25, "percent_of_heat_capacity_that_carries_half_the_heat": 0.33}, "frequency_below_which_heat_is_carried_cm-1": {"50%": 75, "90%": 180}, "percent_of_heat_by_frequency_cm-1": {"0 to 25": 6, "25 to 50": 23, "50 to 75": 21, "75 to 100": 14, "100 to 125": 11, "125 to 150": 8, "150 to 175": 5, "175 to 200": 4, "200 to 225": 3, "over 225": 4}, "percent_of_heat_by_branch": {"1": 25, "2": 23, "3": 27, "4": 5, "5": 5, "6": 3, "7 to 30": 13}, "modes_that_carry_the_most_heat": [{"branch": 3, "at": "q = (0, 1/15, 0)", "equivalent_wavevectors": 2, "frequency_cm-1": 45, "speed_km_per_s": 6.7, "lifetime_ps": 61, "percent_of_heat": 2.6}, {"branch": 3, "at": "q = (0, 0, 1/7)", "equivalent_wavevectors": 2, "frequency_cm-1": 31, "speed_km_per_s": 5.7, "lifetime_ps": 97, "percent_of_heat": 2.3}, {"branch": 3, "at": "q = (1/9, 0, 0)", "equivalent_wavevectors": 2, "frequency_cm-1": 39, "speed_km_per_s": 5.8, "lifetime_ps": 78, "percent_of_heat": 2.3}, {"branch": 3, "at": "q = (1/9, 1/15, 0)", "equivalent_wavevectors": 4, "frequency_cm-1": 59, "speed_km_per_s": 6.2, "lifetime_ps": 32, "percent_of_heat": 1.9}, {"branch": 1, "at": "q = (1/9, 0, −1/7)", "equivalent_wavevectors": 2, "frequency_cm-1": 20, "speed_km_per_s": 3.0, "lifetime_ps": 200, "percent_of_heat": 1.5}, {"branch": 3, "at": "q = (1/9, 0, −1/7)", "equivalent_wavevectors": 2, "frequency_cm-1": 40, "speed_km_per_s": 5.5, "lifetime_ps": 55, "percent_of_heat": 1.4}, {"branch": 2, "at": "q = (0, 1/15, 1/7)", "equivalent_wavevectors": 4, "frequency_cm-1": 32, "speed_km_per_s": 3.6, "lifetime_ps": 69, "percent_of_heat": 1.4}, {"branch": 2, "at": "q = (1/9, 1/15, 0)", "equivalent_wavevectors": 4, "frequency_cm-1": 35, "speed_km_per_s": 3.7, "lifetime_ps": 62, "percent_of_heat": 1.3}], "heat_capacity_weighted_anharmonic_linewidth_percent_of_frequency": 0.72, "cubic_forces_at_classical_thermal_displacements_percent_of_harmonic": 15, "four_phonon_percent_of_heat_carrying_phonons_scattering": 3, "tunnelling_percent_of_conductivity": 1}, "ground_state": {"method": "r²SCAN", "program": "dft", "energy_above_hull_meV_per_atom": 66, "magnetic_order": "ferromagnetic", "kind_of_order_is_decided_in_this_method": false}, "notes_on_the_results": {"notes": ["The direction of the lowest principal value lies 13° from c.", "The conductivity would be 4% higher without four-phonon scattering, and 2% lower in the relaxation-time approximation.", "Our own correction for the longest sound waves, which phono3py's mesh samples poorly, gives 11% of the conductivity.", "By the fitted force constants, the lowest optical mode at Γ is 107 cm⁻¹, moving the atoms mostly along b, with 36% of its kinetic energy on S (22% on S2 and 12% on S3), 34% on Cr and 29% on Co; and the lowest mode of the waves that double the cell, at q = (0, 0, 1/2), is 41 cm⁻¹, moving the atoms mostly along a, with 46% of its kinetic energy on S (22% on S3 and 19% on S1), 41% on Co and 13% on Cr. A mode can be low because its atoms are heavy, so these shares needn't show which atom is held most loosely.", "A separate calculation of its harmonic spectrum, by frozen waves, found no imaginary mode at its own wavevectors.", "The remaining notes are on the crystal's structure and ground state.", "The magnetic order is undecided, since the lowest states are too close to rank with confidence.", "The gap depends on the order: in r²SCAN and on the same k-points, another state, with opposed spins and no net moment, has a gap that is 0.27 eV wider.", "Calculated moments can open a gap as narrow as this crystal's in one that is really a metal, as r²SCAN's do in TaSe₂, though a real gap may also be wider."]}, "run_times": {"this_property": ["Drawing of randomly displaced supercells: 1 s on 4 vCPUs (AMD EPYC).", "r²SCAN single point, 146 runs (spin-polarised): from 29 s (30 atoms, 36 k-points) to 4.4 min (50 atoms, 32 k-points) on 16 vCPUs, summing to 3.5 h.", "phono3py and FourPhonon, phonon Boltzmann transport with three-phonon scattering and randomly sampled four-phonon processes, after a fit of force constants to given forces (10 atoms, 945 three-phonon q-points): 5.0 min on 16 vCPUs (AMD EPYC).", "Together these used 58 vCPU-hours."]}}